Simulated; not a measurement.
{"formula": "ThSi", "space_group": "Pnma", "property": "electron–phonon coupling and superconductivity", "method": {"name": "Harmonic phonons and their coupling to the electrons by linear response in PBEsol, with spin–orbit coupling, and then the isotropic Eliashberg equations, with an assumed μ* of 0.13, the conventional value (arXiv:cond-mat/9604124), which we take at the phonons' root mean square energy", "program": "dft", "known_error": "In our tests on 11 heavy superconductors it gave 0.4 to 3.4 times the measured transition temperatures, and typically 0.8 times."}, "notes": ["The mesh of phonons stands for a supercell 11 Å wide. The electrons' smearing of 0.4 eV, with which the phonons were calculated, can hide a weak charge-density wave. For the sums over the Fermi surface, the phonons and their coupling were interpolated onto a much denser mesh.", "With an eighth of the points on the mesh for the Fermi surface, λ comes out within 1%, and the transition within 0.1 K. The full mesh's density of states is within 3% of the converged one. The phonons' own mesh wasn't refined. At q = (0.5, 0, 0), q = (0.5, 0, 0.5), q = (0.5, 0.5, 0) and q = (0.5, 0.5, 0.5) in the reciprocal axes of the cell that is given, where a distortion would double the primitive cell, the phonons are merely interpolated, so an instability there could be missed.", "Our own script gets the gap at 0 K, which is Δ and not 2Δ, from the isotropic transition by Mitrović's fit, the coherence length from that gap, and the penetration depth from λ and the plasma energy, as means over directions for a crystal without defects.", "It's in PBEsol since we don't run r²SCAN's linear response with spin–orbit coupling."], "caution": "Some of these results are doubtful; see the notes after them.", "values": {"electron_phonon_coupling_lambda": 0.44, "lambda_by_the_element_that_moves": {"Th": 0.25, "Si": 0.19}, "three_lowest_branches_share_of_lambda_percent": 20, "most_strongly_coupled_share_of_the_zone_that_gives_half_of_lambda_percent": 32, "superconducting_temperature_K": 0.49, "superconducting_temperature_at_other_mu_star_K": {"0.10": 1.0, "0.16": 0.2}, "superconducting_temperature_anisotropic_K": 0.62, "superconducting_temperature_by_mcmillans_formula_K": 0.61, "superconducting_temperature_by_allen_and_dynes_formula_K": 0.62, "superconducting_gap_meV": 0.074, "london_penetration_depth_nm": 96, "coherence_length_nm": 550, "sommerfeld_coefficient_with_phonon_enhancement_mJ_per_K2_per_mol_of_formula_units": 4.7, "states_of_both_spins_at_fermi_level_per_eV_per_atom": 0.69, "plasma_energy_eV": 2.5, "root_mean_square_fermi_speed_1e6_m_per_s": 0.28, "coupling_weighted_logarithmic_mean_phonon_energy_meV": 15, "coupling_weighted_root_mean_square_phonon_energy_meV": 21, "lambda_times_mean_square_phonon_energy_meV2": 200, "phonon_energy_below_which_half_of_lambda_lies_meV": 12, "highest_phonon_energy_meV": 35}, "structure": {"cell": {"a": 7.99, "b": 4.127, "c": 5.917}, "sites": [["Th", "4c", 0.18, 0.25, 0.1236], ["Si", "4c", 0.0379, 0.25, 0.6262]], "relaxed_in": "r²SCAN", "starting_structure": "a measured one from the Crystallography Open Database"}, "ground_state": {"method": "r²SCAN", "program": "dft", "energy_above_hull_meV_per_atom": 0, "magnetic_order": "none"}, "notes_on_the_results": {"notes": ["The values aren't for the structure given, but for the one to which it relaxes again in PBEsol without spin–orbit coupling, where its volume is 3.5% smaller.", "The anisotropic transition temperature is from equations that let the gap vary over the Fermi surface, and follow the density of states away from the Fermi level. At a quarter of that temperature, the middle 90% of the states at the Fermi level have gaps of 0.060 to 0.116 meV, a spread of 63% of their mean. With a transition under 1 K, that spread is unsure, and isn't among the values.", "The remaining notes are on the crystal's structure and ground state.", "Only estimates put some other structures of this formula higher, so one may still be lower. They rest partly on a stored DFT result in the DFT code's r²SCAN, and partly on a structure that a learned potential relaxed, and DFT didn't."]}, "run_times": {"this_property": ["PBEsol single point, 2 runs (8 atoms): 6 s (48 k-points) and 24 s (490 k-points) on 4 vCPUs (Intel Xeon).", "PBEsol relaxation (8 atoms, 200 k-points, 5 steps): 20 s on 4 vCPUs (Intel Xeon).", "PBEsol+SOC DFPT electron–phonon coupling with its ground state, Boltzmann resistivity and Eliashberg equations (8 atoms, 216 k-points, 8-point q-mesh, 4,096-point fine k- and q-mesh): 3.0 h on 60 vCPUs (Intel Xeon).", "Together these used 179 vCPU-hours."]}}